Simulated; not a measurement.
{"formula": "BaAg2GeSe2S2", "space_group": "C2", "property": "infrared spectrum", "method": {"name": "r²SCAN+rVV10, from the harmonic vibrations at Γ and the Born charges, with the response to a field in r²SCAN", "program": "dft", "known_error": "In our tests of r²SCAN on 200 measured infrared and Raman lines of 41 crystals, half of the frequencies were within 1.6% and nine in ten within 7%, soft ones worst, but no intensity was compared with a measurement."}, "notes": ["By symmetry, the optical modes are 10A + 11B, seen in both Raman and infrared spectra.", "Only a few kinds of bond are examined in naming a mode's motion, so it may also stretch others.", "The lines are at their harmonic, transverse frequencies. Stability away from Γ wasn't calculated. Intensities are areas, averaged over directions and for a mole of the formula as it's written. A relative one has the largest as 100. Brackets give the direction of the field that is absorbed. Only the main shares of the kinetic energy are given.", "The remaining notes are on the crystal's structure and ground state.", "r²SCAN+rVV10 puts Cu's and Ag's filled d levels too high, so such a compound's gap is typically 0.6 to 1.1 eV too narrow, and can close."], "caution": "Some of these results are doubtful; see the notes after them.", "structure": {"cell": {"a": 10.664, "b": 6.895, "c": 7.103, "beta": 130.57}, "sites": [["Ag", "4c", 0.1914, 0, 0.6772], ["Ba", "2a", 0, 0.9782, 0], ["Ge", "2b", 0, 0.5046, 0.5], ["Se", "4c", 0.1553, 0.3035, 0.8532], ["S", "4c", 0.1634, 0.6864, 0.4805]], "relaxed_in": "r²SCAN+rVV10", "starting_structure": "a calculated one from the Open Quantum Materials Database"}, "values": {"infrared_active_lines": 21, "strongest_line_cm-1": 381, "its_intensity_km_per_mol": 303, "total_intensity_km_per_mol": 1599, "highest_polar_longitudinal_frequency_cm-1": 399, "lines": [{"frequency_cm-1": 41, "symmetry": "A (∥ b)", "relative_intensity": 0, "raman_active": true, "kinetic_energy": "Ba 42%, Ag 34%, Se 18%"}, {"frequency_cm-1": 45, "symmetry": "B (⊥ b)", "relative_intensity": 0, "raman_active": true, "kinetic_energy": "Ag 52%, Ba 23%, Se 22%"}, {"frequency_cm-1": 47, "symmetry": "A (∥ b)", "relative_intensity": 0, "raman_active": true, "kinetic_energy": "Ag 97%"}, {"frequency_cm-1": 52, "symmetry": "B (⊥ b)", "relative_intensity": 3, "raman_active": true, "kinetic_energy": "Ag 60%, Ba 19%"}, {"frequency_cm-1": 57, "symmetry": "A (∥ b)", "relative_intensity": 4, "raman_active": true, "kinetic_energy": "Ag 76%"}, {"frequency_cm-1": 72, "symmetry": "B (⊥ b)", "relative_intensity": 31, "raman_active": true, "kinetic_energy": "Ag 44%, Ba 24%, Se 22%"}, {"frequency_cm-1": 91, "symmetry": "B (⊥ b)", "relative_intensity": 6, "raman_active": true, "kinetic_energy": "Ag 35%, Ba 24%, Se 24%"}, {"frequency_cm-1": 110, "symmetry": "B (⊥ b)", "relative_intensity": 26, "raman_active": true, "kinetic_energy": "Ba 39%, Ge 32%, S 21%"}, {"frequency_cm-1": 119, "symmetry": "A (∥ b)", "relative_intensity": 20, "raman_active": true, "kinetic_energy": "Se 54%, Ba 29%"}, {"frequency_cm-1": 134, "symmetry": "A (∥ b)", "relative_intensity": 0, "raman_active": true, "kinetic_energy": "Se 54%, Ge 23%, Ag 17%"}, {"frequency_cm-1": 135, "symmetry": "B (⊥ b)", "relative_intensity": 16, "raman_active": true, "kinetic_energy": "Se 45%, S 25%, Ba 23%"}, {"frequency_cm-1": 156, "symmetry": "A (∥ b)", "relative_intensity": 14, "raman_active": true, "kinetic_energy": "S 63%, Se 32%"}, {"frequency_cm-1": 160, "symmetry": "B (⊥ b)", "relative_intensity": 1, "raman_active": true, "kinetic_energy": "Se 62%, Ag 19%, S 15%"}, {"frequency_cm-1": 167, "symmetry": "A (∥ b)", "relative_intensity": 0, "raman_active": true, "kinetic_energy": "Se 42%, S 30%, Ag 27%"}, {"frequency_cm-1": 183, "symmetry": "B (⊥ b)", "relative_intensity": 60, "raman_active": true, "kinetic_energy": "S 57%, Se 23%, Ge 15%"}, {"frequency_cm-1": 245, "symmetry": "A (∥ b)", "relative_intensity": 43, "raman_active": true, "kinetic_energy": "Se 46%, Ge 29%, S 24%", "motion": "stretches Ge–Se"}, {"frequency_cm-1": 250, "symmetry": "A (∥ b)", "relative_intensity": 18, "raman_active": true, "kinetic_energy": "S 73%"}, {"frequency_cm-1": 250, "symmetry": "B (⊥ b)", "relative_intensity": 45, "raman_active": true, "kinetic_energy": "S 75%"}, {"frequency_cm-1": 278, "symmetry": "B (⊥ b)", "relative_intensity": 51, "raman_active": true, "kinetic_energy": "Ge 57%, Se 41%", "motion": "stretches Ge–Se"}, {"frequency_cm-1": 370, "symmetry": "A (∥ b)", "relative_intensity": 87, "raman_active": true, "kinetic_energy": "S 80%, Ge 20%", "motion": "stretches Ge–S"}, {"frequency_cm-1": 381, "symmetry": "B (⊥ b)", "relative_intensity": 100, "raman_active": true, "kinetic_energy": "S 69%, Ge 30%", "motion": "stretches Ge–S"}]}, "ground_state": {"method": "r²SCAN+rVV10", "program": "dft", "energy_above_hull_meV_per_atom": 4, "magnetic_order": "none"}, "notes_on_the_results": {"notes": ["The second strongest line, at 370 cm⁻¹, is 87% as strong as the strongest, so a small error could make them change places.", "The Born charges, as means over directions and each element's atoms, are 1.07 for Ag, 2.80 for Ba, 2.78 for Ge, −1.85 for Se and −2.01 for S. A line's dipole needn't follow from the mean Born charges, since their principal values run from 0.62 to 1.42 for Ag, from −2.36 to −1.36 for Se and from −2.68 to −1.56 for S."]}, "run_times": {"this_property": ["r²SCAN+rVV10 finite-difference Γ-point phonons with their ground state (8 atoms, 192 k-points): 2.3 min on 16 vCPUs (AMD EPYC).", "r²SCAN DFPT permittivity and Born charges with their ground state (8 atoms, 192 k-points, further k-points of its own for the field's response): 54 s on 16 vCPUs (AMD EPYC).", "Together these used 51 vCPU-minutes."]}}